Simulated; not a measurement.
{"compound": "Mo(C5H15N2Si)(NtBu)2Br", "formula": "C13H33BrMoN4Si", "g_per_mol": 449.4, "ligands_with_charges_guessed_from_their_bond_lengths": {"C5H15N2Si": "CN(C)[N-][Si](C)(C)C, bound by 2 N in the start", "NtBu": "CC(C)(C)[N-2], bound by 1 N in the start", "Br": "[Br-], bound by 1 Br in the start"}, "crystal": "This packing is hypothetical. The start is the measured structure of W(C5H15N2Si)(NtBu)2Br (at 173 K, Gaess et al., 2007, doi:10.1021/ic062435e; COD 4333215), with its W replaced by Mo. A real crystal of the compound, if there is one, may pack or join in another way, which would probably make it less volatile. Some of its sites were disordered, and only one of each was kept. As it's used here, it's in P2_1/c and is made of molecules, with 4 C13H33BrMoN4Si in a primitive cell.", "method": "Plane-wave PAW DFT in VASP 6.6.1, at 520 eV, without spin–orbit coupling. rev-vdW-DF2 relaxed the crystal, with its cell and in its starting symmetry unless a mode at Γ proved clearly unstable, and the free molecule. r²SCAN-D4, r²SCAN+rVV10 and, in all but the dearest crystals, PBE0-D4 are single points on those structures. The compound is taken to stay this crystal and to evaporate whole: melting, other crystal forms, the loss of a ligand and decomposition weren't calculated, so a value doesn't show that it can be sublimed. Each molecule is in a cube that keeps it over 9 Å from its images, with a dipole correction. The crystal's k-mesh is 2×1×1 for its energies, in a primitive cell of 10.2×14.5×14.7 Å, and repeats over at least 10.5 Å for its relaxation. PBE0's exact exchange is cut off at 7 Å in both phases. No larger or smaller molecule was tried in the vapour. Its vibrations weren't calculated, so it has no vapour pressure, and the crystal's stability is untested.", "known_errors": ["In a check against measurements, rev-vdW-DF2 met our marks for enthalpies and temperatures, but missed our mark for changes between like compounds. They're mostly halides, carbonyls, cyclopentadienyls and β-diketonates, with no amide or alkoxide. Some vibrations, single points and gases' shapes were redone after its first scores.", "On 69 measured crystals the enthalpy's mean error was 13% in rev-vdW-DF2, 13% in r²SCAN-D4, 19% in r²SCAN+rVV10 and 11% in PBE0-D4, with biases of +8%, +3%, +17% and +3%. Part of that is the measurements', as two of one compound differ by 13% on average, in the 39 that have several. In rev-vdW-DF2 the change between 92 like pairs was off by 14 kJ/mol (81% of its mean size), with the right sign in 40 of the 53 changes of 10 kJ/mol or more.", "On 29, the kelvins at which a measured pressure is reached were off by 8%, 12%, 8% and 12%, in that order of methods, and the pressures by a mean 1.0, 1.6, 1.0 and 1.7 powers of ten. For the 16 metal-organics, hypothetical packings included, log10 of the calculated pressure over the measured one averaged +1.2, +1.9, +0.1 and +2.4, and 9 M(acac)3's entropies of sublimation were 12 to 20% too high, which r²SCAN+rVV10's high enthalpies offset.", "Hypothetical packings were off by 24% in 25 enthalpies and 15% in 6 temperatures, in rev-vdW-DF2. The worst temperature, ZrBr4's, was off by -44%.", "A second DFT program, our DFT code, repeated 44 early crystals' static energies on the same structures. It differed by a mean 1.5% in r²SCAN+rVV10, but was always lower in rev-vdW-DF2: by 4 to 7% for compounds with carbon, and by up to 18% for halides.", "In small crystals, 680 eV (six tested) or finer grids (five) moved the static energies by 0.6% at most. Another 3 Å on the least vacuum and the mesh's least repeat (eleven) moved them by up to 0.3%, or 2% in SbI3. A larger cell for the vibrations moved six crystals' entropies by up to 1.6%, and their lowest optical modes by up to 7%, but in 39 whose first cell had forces of over 0.04 eV/Å it moved the entropy by up to 6%, and in 17 of those a low mode by 10 to 58%. ", "For a random 30 early molecules of over 35 atoms, a longer search of the gas's shapes, from another seed, gained at most 0.6 kJ/mol (0.3% of the static energy). "], "spin": {"net_unpaired_electrons": "0", "about": "No other spin of the crystal's own molecule was calculated."}, "sublimation": [{"change": "Mo(C5H15N2Si)(NtBu)2Br, crystal → Mo(C5H15N2Si)(NtBu)2Br, gas", "static_energy_kJ_per_mol": {"rev-vdW-DF2": 116.3, "r²SCAN-D4": 102.2, "r²SCAN+rVV10": 117.0, "PBE0-D4": 102.1, "range": "14.9 kJ/mol, 14% of their mean size"}, "enthalpy_at_298_K_kJ_per_mol_guessed_as_2RT_less": {"rev-vdW-DF2": 111.4, "r²SCAN-D4": 97.3, "r²SCAN+rVV10": 112.1, "PBE0-D4": 97.2, "range": "14.9 kJ/mol, 14% of their mean size"}}], "parts_of_the_first_static_energy_kJ_per_mol": {"parting_the_rigid_molecules_in_rev-vdW-DF2": 122.6, "their_relaxing_in_the_gas_in_rev-vdW-DF2": -6.3, "the_D4_term_of_r²SCAN-D4": 68.9, "the_D4_term_of_PBE0-D4": 108.8}, "in_rev-vdW-DF2": {"mean_bonds_Å": {"relaxed_crystal": {"Mo–Br": 2.532, "Mo–N": 1.937}, "gas": {"Mo–Br": 2.514, "Mo–N": 1.942}}, "crystal": {"density_g_per_cm3": 1.404, "short_contacts_between_molecules_Å": {"C···H": 2.74, "H···H": 2.24, "Br···H": 2.95, "Mo···C": 4.38}, "space_group": "P2_1/c", "hall_symbol": "-P 2ybc", "cell_Å_and_degrees": [14.663, 10.228, 14.453, 90.0, 101.333, 90.0], "fractional_sites": "Mo 0.7843 0.0567 0.8639; Br 0.8602 0.8780 0.7841; Si 0.8105 0.3864 0.9402; N 0.6748 0.0716 0.7894; N 0.7757 0.9884 0.9740; N 0.8310 0.2389 0.8854; N 0.9169 0.1717 0.8921; C 0.5956 0.2092 0.6605; C 0.5072 0.0989 0.7716; C 0.5790 0.9644 0.6572; C 0.7445 0.7753 0.0314; C 0.6194 0.9472 0.0052; C 0.7589 0.9733 0.1371; C 0.5896 0.0864 0.7208; C 0.7241 0.9225 0.0362; C 0.9670 0.2037 0.8163; C 0.9794 0.1700 0.9855; C 0.8823 0.5165 0.8971; C 0.6828 0.4153 0.9008; C 0.8391 0.3766 0.0725; H 0.6041 0.2975 0.7048; H 0.5315 0.2197 0.6063; H 0.6553 0.2018 0.6250; H 0.4976 0.0081 0.8095; H 0.4425 0.1196 0.7205; H 0.5197 0.1794 0.8232; H 0.6384 0.9574 0.6211; H 0.5142 0.9701 0.6037; H 0.5774 0.8752 0.6996; H 0.8197 0.7562 0.0526; H 0.7088 0.7210 0.0797; H 0.7207 0.7393 0.9588; H 0.5808 0.8965 0.0529; H 0.5947 0.9111 0.9329; H 0.6040 0.0526 0.0064; H 0.7255 0.9192 0.1876; H 0.8347 0.9597 0.1578; H 0.7434 0.0782 0.1420; H 0.0051 0.2969 0.8315; H 0.9169 0.2124 0.7496; H 0.0166 0.1248 0.8106; H 0.0094 0.2681 0.0029; H 0.0368 0.1015 0.9839; H 0.9405 0.1390 0.0393; H 0.9572 0.4983 0.9218; H 0.8662 0.6142 0.9219; H 0.8687 0.5194 0.8195; H 0.6637 0.4283 0.8239; H 0.6619 0.5040 0.9349; H 0.6425 0.3322 0.9205; H 0.8089 0.2874 0.0972; H 0.8108 0.4616 0.1046; H 0.9145 0.3748 0.1003"}, "gas": {"Mo(C5H15N2Si)(NtBu)2Br": {"search": "The learned potential OrbMol-v2 relaxed 40 shaken starts, with any groups turned, and no other isomer tried. DFT relaxed the shape that it has in the crystal's start, and the potential's lowest. The second ended lower, by 1.1 kJ/mol.", "ligand_atoms_at_bonding_distance": "Mo has 1 Br and 4 N", "dipole_D": 4.04, "structure_Å": "Mo -0.145 -0.060 -0.307; Br -0.604 -0.872 -2.642; Si 1.646 -0.965 2.608; N 0.634 1.477 -0.615; N -1.701 0.210 0.480; N 1.025 -1.059 0.970; N 0.393 -2.154 0.322; C 2.814 2.444 -1.074; C 0.992 3.797 0.032; C 0.759 3.098 -2.384; C -3.923 0.367 1.415; C -3.077 2.099 -0.212; C -2.109 1.973 2.115; C 1.298 2.697 -0.999; C -2.693 1.162 0.946; C 1.297 -2.994 -0.474; C -0.569 -2.941 1.111; C 2.946 -2.304 2.842; C 2.391 0.747 2.722; C 0.317 -1.161 3.928; H 3.200 2.133 -0.092; H 3.343 3.359 -1.384; H 3.030 1.648 -1.801; H -0.091 3.984 0.087; H 1.494 4.735 -0.253; H 1.348 3.502 1.030; H 0.937 2.294 -3.113; H 1.260 4.015 -2.733; H -0.325 3.283 -2.337; H -4.710 1.048 1.775; H -4.329 -0.232 0.586; H -3.649 -0.316 2.234; H -3.850 2.815 0.110; H -3.464 1.517 -1.062; H -2.194 2.660 -0.554; H -2.845 2.706 2.481; H -1.839 1.307 2.949; H -1.205 2.510 1.791; H 1.878 -3.669 0.181; H 1.983 -2.348 -1.035; H 0.701 -3.587 -1.183; H -0.044 -3.619 1.810; H -1.179 -3.541 0.420; H -1.223 -2.254 1.660; H 2.514 -3.314 2.750; H 3.397 -2.233 3.846; H 3.753 -2.210 2.099; H 3.190 0.883 1.978; H 2.820 0.917 3.723; H 1.625 1.518 2.544; H -0.546 -0.509 3.719; H 0.721 -0.875 4.914; H -0.050 -2.195 4.010"}}}, "run_times": ["r²SCAN single point on a molecule, to choose its spin, in VASP (53 atoms): 131 s on 16 vCPUs (AMD EPYC).", "rev-vdW-DF2 relaxation of a crystal and its cell in VASP (212 atoms): 1,706 s on 32 vCPUs (AMD EPYC).", "single points on a crystal, up to r²SCAN+rVV10, in VASP (212 atoms): 550 s on 32 vCPUs (AMD EPYC).", "single points on a crystal, up to PBE0, in VASP (212 atoms): 1,338 s on 32 vCPUs (AMD EPYC).", "rev-vdW-DF2 single point on a molecule in its crystal's shape, in VASP (53 atoms): 324 s on 16 vCPUs (AMD EPYC).", "a search of a molecule's shapes, with the learned potential OrbMol-v2 (53 atoms): 276 s on 8 vCPUs (AMD EPYC).", "rev-vdW-DF2 relaxation of a molecule in VASP, 2 runs (53 atoms): 1,688 to 2,748 s each on 16 vCPUs (Intel Xeon).", "single points on a molecule, up to r²SCAN+rVV10, in VASP (53 atoms): 627 s on 16 vCPUs (AMD EPYC).", "single points on a molecule, up to PBE0, in VASP (53 atoms): 711 s on 16 vCPUs (Intel Xeon)."]}